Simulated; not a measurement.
{"formula": "Ti4ZnC2", "space_group": "Cmcm", "property": "relaxed structure and formation energy", "method": {"name": "r²SCAN", "program": "dft", "known_error": "On alloys and other crystals with few anions or none in our tests, it missed measured formation enthalpies by 0.05 eV per atom and volumes by 1.5% on average. Its competing phases and elements may have used any of our builds. Put on one zero, their energies agreed within 0.13 meV per atom in nine of ten, but about one magnetic run in fifty ended in another state."}, "notes": ["A learned potential took the relaxation's first steps, and DFT finished it. No distortion of lower symmetry was looked for, except any that an order of spins or orbitals brings, so the crystal may be unstable against one.", "The hull is built from a list of measured and predicted phases of these elements, in the same method. Most of those were relaxed by a learned potential and then loosely by DFT, which in a few left the potential's cell as it was.", "In our tests the cohesive energies of 22 transition metals missed by 0.4 eV per atom on average, and a compound carries its elements' errors in proportion.", "The states at the Fermi level are averaged over about 0.1 eV.", "A label such as Ti1 counts that element's sites, in the structure's order.", "The formation energy is relative to ω-Ti (lower in r²SCAN than its usual form), hcp Zn and graphite.", "Our list of phases has no other structure of this formula, so none was compared."], "structure": {"cell": {"a": 3.143, "b": 10.46, "c": 11.013}, "sites": [["Ti", "4a", 0, 0, 0], ["Ti", "4c", 0, 0.4197, 0.25], ["Ti", "8f", 0, 0.2584, 0.605], ["Zn", "4c", 0, 0.1125, 0.25], ["C", "8f", 0, 0.3651, 0.0591]], "relaxed_in": "r²SCAN", "before_relaxation": {"source": "a calculated one from the Alexandria database", "space_group": "Cmcm", "cell": {"a": 3.154, "b": 10.513, "c": 11.064}, "sites": [["Ti", "4a", 0, 0, 0], ["Ti", "4c", 0, 0.4189, 0.25], ["Ti", "8f", 0, 0.258, 0.6042], ["Zn", "4c", 0, 0.1122, 0.25], ["C", "8f", 0, 0.3654, 0.0592]]}}, "values": {"formation_energy_eV_per_atom": -0.68, "energy_above_hull_meV_per_atom": 41, "cohesive_energy_eV_per_atom": 5.74, "band_gap_eV": 0.0, "states_at_fermi_level_per_eV_per_atom": 0.47, "unenhanced_sommerfeld_coefficient_mJ_per_K2_per_mol_of_atoms": 1.11, "density_g_per_cm3": 5.15, "volume_Å3_per_atom": 12.93, "magnetic_order": "none", "dimensions_of_bonding": 3, "is_polar": false, "nearest_neighbours_Å": {"Ti–C": 2.1, "Ti–Zn": 2.56}, "neighbours": {"Ti1": "4 C at 2.21 Å, 12 Ti at 2.94 to 3.28 Å and 2 Zn at 2.99 Å", "Ti2": "2 C at 2.18 Å (150° apart), 2 Zn at 2.56 Å and 10 Ti (4 at 2.91, 2 at 3.14 and 4 at 3.28 Å) [1 more Zn at 3.21 Å]", "Ti3": "3 C (2 at 2.10 and 1 at 2.12 Å), 2 Zn at 2.62 Å and 10 Ti at 2.80 to 3.19 Å", "Zn": "8 Ti (2 at 2.56, 4 at 2.62 and 2 at 2.99 Å)", "C": "6 Ti at 2.10 to 2.21 Å [CTi₆ octahedron, angles 83 to 97°]"}, "shortest_distances_of_other_pairs_Å": {"Zn–Zn": 3.14}, "lowest_mixture_of_other_formulas": [{"formula": "Ti3C2", "space_group": "Fddd", "share_of_atoms": 0.476, "formation_energy_eV_per_atom": -0.903, "structure_is_from": "Alexandria"}, {"formula": "Ti3ZnC", "space_group": "Cmcm", "share_of_atoms": 0.357, "formation_energy_eV_per_atom": -0.571, "structure_is_by_analogy": true}, {"formula": "Ti3Zn3C", "space_group": "Fd-3m", "share_of_atoms": 0.167, "formation_energy_eV_per_atom": -0.521, "structure_is_from": "the Materials Project"}], "energy_above_that_mixture_meV_per_atom": 41}, "notes_on_the_results": {"notes": ["Through its 4 C, Ti1 shares edges with 4 Ti, and corners with 12 Ti (Ti–C–Ti 95 to 176°). Through its 2 C, Ti2 shares corners with 10 Ti (Ti–C–Ti 86 to 164°). Through its 3 C, Ti3 shares edges with 3 Ti, and corners with 9 Ti (Ti–C–Ti 86 to 176°). That count leaves out Zn.", "No lower state came from starting with parallel or opposed spins."]}, "run_times": {"relaxation_and_ground_state": ["The learned potential PET-MAD, first guess at the structure, which DFT may not use (14 atoms): 13 s on 4 vCPUs (AMD EPYC).", "r²SCAN single point, 6 runs (14 atoms): from 15 s (192 k-points, light settings) to 34 s (192 k-points, spin-polarised, light settings) on 4 vCPUs (AMD EPYC), summing to 2.4 min.", "r²SCAN single point, 5 runs: from 12 s (14 atoms, 576 k-points) to 27 s (28 atoms, 96 k-points, spin-polarised, light settings) on 16 vCPUs (AMD EPYC), summing to 1.7 min.", "r²SCAN relaxation (14 atoms, 240 k-points, 5 steps): 15 s on 16 vCPUs (AMD EPYC).", "r²SCAN single point with band energies (14 atoms, 324 k-points, bands at 240 k-points): 18 s on 16 vCPUs (AMD EPYC).", "Together these used 46 vCPU-minutes."]}}